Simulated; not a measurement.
{"material": "amorphous Ga₁O₁.₂₉N₀.₁₄ on Si", "family": "amorphous insulators on silicon, germanium and other cubic channels", "design": {"channel": "Si", "host": "Ga", "guest": null, "share": 0.3, "nitrogen": 0.1}, "what": "one periodic stack of amorphous Ga₁O₁.₂₉N₀.₁₄ and Si(001), with two interfaces", "formula": "Ga58N10O88Si88", "method": "A stack is periodic, with two abrupt interfaces on Si(001), and has no native oxide, interlayer, hydrogen or fixed charge. The insulator has just enough extra anions to take the electrons of the faces' cut bonds. The insulator was melted and quenched between the faces by the learned potential PET-MAD, with every mass set to 25 u, under restraints that keep the channel whole, its back bonds free of anions, the anions apart and the film unpolarised. Then r²SCAN relaxed it for up to about eight steps at one k-point, with the channel's inner planes held, and lined up the two sides by the potentials at their atoms. The insulator's edges are medians over 6 cells of the glass alone, which PET-MAD quenched and r²SCAN relaxed. They are from PBE0 with 1/ε∞ of exact exchange, in one snapshot of PET-MAD's zero-point and 300 K vibrations. The channel's edges are HSE06's at r²SCAN's lattice, with the valence edge raised as spin–orbit coupling raises r²SCAN's. The code is our DFT code, but for the channel's lattice and spin–orbit shift and the glass's ε∞, which are VASP's.", "check_against_measurements": {"summary": "This method failed its check, against internal photoemission from one group on 12 channels and photoemission from seven groups on silicon. Between channels, a change in the insulator's conduction edge over the channel's valence edge was 0.68 eV off (root mean square), where 0.5 was allowed and predicting no change gives 0.70. A change of insulator was 0.69 eV off for electrons, against 0.64, and 0.87 for holes, against 0.92. Without silica, both were about twice as far off as predicting no change. Against internal photoemission, the conduction edges of insulators other than silica lay 0.5 eV too low on silicon, on average, and 0.5 eV too high on germanium. Barriers for holes were 0.7 eV too high on average, and Al₂O₃'s and HfO₂'s on silicon 0.9 to 2.3 eV too high. Nine of the alloy channels weren't compared, SiGe among them. The channel's gap, which the barrier for electrons subtracts, is unchecked, as are the density, the permittivity and the bonds.", "properties": {}}, "caveats": ["The potential feels no long-range field, and it sets where the ions near the interface end up, and so the interface's dipole. Melting eight pairs again in r²SCAN moved their mean barriers by up to 0.7 eV, and the standard errors leave that out.", "A stack has a gap if r²SCAN gives it over 0.3 eV at its one k-point. The others are averaged in, and the mean is unsound if they are the majority.", "By our own rule, a cell is partly crystallised if its cations' strongest Bragg peak is over half a perfect crystal's. Glassy ones have 0.15 to 0.4 of it, and some lie between.", "The hybrid's gaps of these glasses can miss those of real films by about 2 eV either way. Silica's is 9.9 eV against a measured 8.9 (Afanas'ev and Stesmans, 2000)."], "this_stack": {"electron_barrier_ev": null, "hole_barrier_ev": null, "r2scan_gap_at_one_k_point_ev": 0.051}, "mean_of_all_stacks": {"electron_barrier_ev": null, "hole_barrier_ev": null, "percent_with_a_gap": 10.0}, "partly_crystallised": false, "strongest_bragg_peak_of_the_cations": 0.189, "mean_atom_of_the_channel_faces": {"bonds_to_insulator_anions": 2.062, "bonds_to_insulator_cations": 0.062, "bonds_along_the_face": 0.0, "share_with_under_four_bonds": 0.0}, "largest_force_left_ev_angstrom": 0.04, "quench_ps": 15.0, "structure_from_learned_potential": {"lattice_angstrom": [[10.88, 0.0, 0.0], [0.0, 10.88, 0.0], [0.0, 0.0, 33.059]], "sites_fractional": [["Si", 0.0285, 0.0226, 0.4152], ["Si", 0.2262, 0.2347, 0.4155], ["Si", 0.0044, 0.5137, 0.4174], ["Si", 0.2921, 0.8057, 0.4257], ["Si", 0.4992, 0.0024, 0.4056], ["Si", 0.7081, 0.2042, 0.4142], ["Si", 0.5416, 0.4964, 0.4175], ["Si", 0.7267, 0.7196, 0.4114], ["Si", 0.1243, 0.3828, 0.3743], ["Si", 0.3662, 0.1305, 0.3704], ["Si", 0.1352, 0.8785, 0.3763], ["Si", 0.3521, 0.6457, 0.3765], ["Si", 0.627, 0.3613, 0.3706], ["Si", 0.872, 0.1188, 0.3757], ["Si", 0.626, 0.868, 0.37], ["Si", 0.8702, 0.6142, 0.371], ["Si", 0.9967, 0.2524, 0.3326], ["Si", 0.2478, 0.9993, 0.3296], ["Si", 0.002, 0.7499, 0.3327], ["Si", 0.247, 0.5052, 0.3311], ["Si", 0.494, 0.2499, 0.329], ["Si", 0.7527, 0.9972, 0.3303], ["Si", 0.4962, 0.7458, 0.3305], ["Si", 0.7478, 0.4931, 0.329], ["Si", 0.125, 0.125, 0.288], ["Si", 0.375, 0.375, 0.288], ["Si", 0.125, 0.625, 0.288], ["Si", 0.375, 0.875, 0.288], ["Si", 0.625, 0.125, 0.288], ["Si", 0.875, 0.375, 0.288], ["Si", 0.625, 0.625, 0.288], ["Si", 0.875, 0.875, 0.288], ["Si", 0.0, 0.0, 0.2468], ["Si", 0.25, 0.25, 0.2468], ["Si", 0.0, 0.5, 0.2468], ["Si", 0.25, 0.75, 0.2468], ["Si", 0.5, 0.0, 0.2468], ["Si", 0.75, 0.25, 0.2468], ["Si", 0.5, 0.5, 0.2468], ["Si", 0.75, 0.75, 0.2468], ["Si", 0.125, 0.375, 0.2057], ["Si", 0.375, 0.125, 0.2057], ["Si", 0.125, 0.875, 0.2057], ["Si", 0.375, 0.625, 0.2057], ["Si", 0.625, 0.375, 0.2057], ["Si", 0.875, 0.125, 0.2057], ["Si", 0.625, 0.875, 0.2057], ["Si", 0.875, 0.625, 0.2057], ["Si", 0.0, 0.25, 0.1645], ["Si", 0.25, 0.0, 0.1645], ["Si", 0.0, 0.75, 0.1645], ["Si", 0.25, 0.5, 0.1645], ["Si", 0.5, 0.25, 0.1645], ["Si", 0.75, 0.0, 0.1645], ["Si", 0.5, 0.75, 0.1645], ["Si", 0.75, 0.5, 0.1645], ["Si", 0.125, 0.125, 0.1234], ["Si", 0.375, 0.375, 0.1234], ["Si", 0.125, 0.625, 0.1234], ["Si", 0.375, 0.875, 0.1234], ["Si", 0.625, 0.125, 0.1234], ["Si", 0.875, 0.375, 0.1234], ["Si", 0.625, 0.625, 0.1234], ["Si", 0.875, 0.875, 0.1234], ["Si", 0.0102, 0.9921, 0.0807], ["Si", 0.2563, 0.2422, 0.0815], ["Si", 0.0072, 0.4954, 0.0815], ["Si", 0.252, 0.7454, 0.0793], ["Si", 0.5043, 0.9999, 0.0837], ["Si", 0.7557, 0.2431, 0.0824], ["Si", 0.5005, 0.5021, 0.0822], ["Si", 0.7549, 0.744, 0.0836], ["Si", 0.1324, 0.3658, 0.0404], ["Si", 0.3893, 0.1211, 0.0396], ["Si", 0.1325, 0.8683, 0.0344], ["Si", 0.3823, 0.6229, 0.037], ["Si", 0.6302, 0.3749, 0.0446], ["Si", 0.8843, 0.1174, 0.0413], ["Si", 0.6329, 0.8749, 0.0457], ["Si", 0.8844, 0.6267, 0.0418], ["Si", 0.9873, 0.2593, 0.9992], ["Si", 0.2883, 0.979, 0.9967], ["Si", 0.9805, 0.7566, 0.9932], ["Si", 0.282, 0.4624, 0.9991], ["Si", 0.504, 0.2669, 0.9998], ["Si", 0.777, 0.9694, 0.0028], ["Si", 0.5005, 0.7763, 0.001], ["Si", 0.7751, 0.4798, 0.0058], ["N", 0.8033, 0.2554, 0.6742], ["Ga", 0.5482, 0.7848, 0.567], ["Ga", 0.1666, 0.6735, 0.5084], ["O", 0.0734, 0.2535, 0.5263], ["Ga", 0.7706, 0.2332, 0.7798], ["Ga", 0.8152, 0.7208, 0.6166], ["Ga", 0.2412, 0.9318, 0.8536], ["O", 0.2064, 0.4559, 0.7107], ["Ga", 0.0138, 0.2625, 0.7869], ["Ga", 0.1004, 0.7361, 0.6174], ["O", 0.9772, 0.4989, 0.543], ["O", 0.0092, 0.6834, 0.9518], ["O", 0.8132, 0.7016, 0.8954], ["O", 0.6864, 0.1425, 0.8169], ["O", 0.6265, 0.6151, 0.4271], ["O", 0.0559, 0.6438, 0.4387], ["O", 0.5373, 0.6728, 0.7433], ["N", 0.1905, 0.2705, 0.7903], ["O", 0.1565, 0.5776, 0.8834], ["Ga", 0.1537, 0.6561, 0.8326], ["O", 0.6242, 0.0435, 0.6869], ["N", 0.2212, 0.7102, 0.5729], ["Ga", 0.9502, 0.0305, 0.8592], ["Ga", 0.5079, 0.5089, 0.8573], ["O", 0.9991, 0.3123, 0.7274], ["Ga", 0.6786, 0.0029, 0.851], ["Ga", 0.0086, 0.0106, 0.6289], ["O", 0.5768, 0.2414, 0.9585], ["N", 0.2056, 0.811, 0.8155], ["Ga", 0.7118, 0.3736, 0.6999], ["O", 0.8834, 0.0293, 0.5409], ["O", 0.4001, 0.1702, 0.7384], ["Ga", 0.9874, 0.6148, 0.9007], ["O", 0.2243, 0.488, 0.9553], ["O", 0.0176, 0.8252, 0.7429], ["O", 0.9848, 0.66, 0.8438], ["O", 0.7734, 0.5579, 0.603], ["O", 0.513, 0.4303, 0.4624], ["O", 0.427, 0.91, 0.5794], ["Ga", 0.5818, 0.2427, 0.8506], ["O", 0.4002, 0.5379, 0.4099], ["Ga", 0.67, 0.634, 0.6999], ["O", 0.4369, 0.9095, 0.7306], ["Ga", 0.4445, 0.0657, 0.6042], ["O", 0.5995, 0.1011, 0.4269], ["O", 0.1032, 0.0055, 0.8845], ["O", 0.9705, 0.4227, 0.4551], ["O", 0.9283, 0.4489, 0.8955], ["O", 0.3388, 0.191, 0.58], ["O", 0.3643, 0.0541, 0.6576], ["O", 0.3589, 0.6837, 0.6593], ["Ga", 0.4455, 0.771, 0.7008], ["O", 0.2803, 0.2874, 0.4586], ["O", 0.7301, 0.8539, 0.753], ["Ga", 0.3425, 0.4225, 0.4813], ["O", 0.1981, 0.5072, 0.4981], ["O", 0.5317, 0.7279, 0.5155], ["Ga", 0.7162, 0.1328, 0.6484], ["Ga", 0.6764, 0.1387, 0.928], ["O", 0.7948, 0.7696, 0.4522], ["O", 0.2843, 0.0762, 0.8263], ["N", 0.0765, 0.6296, 0.6665], ["O", 0.0292, 0.2038, 0.9553], ["O", 0.778, 0.2618, 0.9027], ["O", 0.8765, 0.8651, 0.9875], ["Ga", 0.5373, 0.568, 0.5314], ["Ga", 0.8746, 0.3275, 0.8584], ["O", 0.6027, 0.7801, 0.6761], ["O", 0.7045, 0.8244, 0.5867], ["Ga", 0.2363, 0.6104, 0.6884], ["O", 0.7057, 0.0243, 0.965], ["O", 0.0636, 0.1065, 0.6748], ["O", 0.2347, 0.5518, 0.7966], ["Ga", 0.184, 0.835, 0.7612], ["Ga", 0.8475, 0.5269, 0.7769], ["O", 0.8193, 0.7198, 0.6771], ["N", 0.8699, 0.3691, 0.8019], ["O", 0.4798, 0.648, 0.8197], ["Ga", 0.2734, 0.8699, 0.5576], ["O", 0.5676, 0.2219, 0.5213], ["Ga", 0.6415, 0.2401, 0.5686], ["Ga", 0.6313, 0.7516, 0.7851], ["Ga", 0.2401, 0.4134, 0.7636], ["Ga", 0.3889, 0.3591, 0.5819], ["O", 0.2608, 0.763, 0.4722], ["O", 0.4476, 0.2504, 0.8166], ["O", 0.8089, 0.2929, 0.567], ["O", 0.7485, 0.2748, 0.4556], ["O", 0.2878, 0.7085, 0.7347], ["O", 0.5962, 0.7389, 0.9662], ["Ga", 0.24, 0.4425, 0.9035], ["O", 0.1401, 0.9008, 0.6422], ["O", 0.6334, 0.4008, 0.852], ["O", 0.9919, 0.9452, 0.4583], ["Ga", 0.9712, 0.7088, 0.7049], ["Ga", 0.9263, 0.1643, 0.7033], ["Ga", 0.2886, 0.2522, 0.8421], ["O", 0.2096, 0.2662, 0.8925], ["O", 0.9529, 0.8043, 0.6035], ["Ga", 0.2689, 0.1155, 0.7717], ["Ga", 0.345, 0.6162, 0.6028], ["N", 0.5134, 0.6242, 0.5891], ["O", 0.8627, 0.985, 0.7057], ["Ga", 0.889, 0.9364, 0.7604], ["O", 0.9793, 0.5744, 0.7428], ["O", 0.4129, 0.4435, 0.5326], ["Ga", 0.6349, 0.3355, 0.4891], ["N", 0.8768, 0.3681, 0.9892], ["Ga", 0.8454, 0.7537, 0.842], ["O", 0.5444, 0.6386, 0.8926], ["Ga", 0.036, 0.4599, 0.7034], ["Ga", 0.715, 0.899, 0.6977], ["Ga", 0.1862, 0.1482, 0.5559], ["O", 0.2042, 0.9952, 0.7374], ["O", 0.9057, 0.1287, 0.7639], ["O", 0.0535, 0.1405, 0.5944], ["O", 0.8909, 0.9116, 0.8186], ["O", 0.9742, 0.1927, 0.8426], ["Ga", 0.6792, 0.6597, 0.9272], ["O", 0.3921, 0.3635, 0.9908], ["Ga", 0.3868, 0.6135, 0.7735], ["Ga", 0.9579, 0.7675, 0.4573], ["O", 0.3006, 0.4584, 0.6145], ["Ga", 0.0523, 0.4124, 0.5025], ["O", 0.6802, 0.4708, 0.5244], ["O", 0.2467, 0.0498, 0.9565], ["O", 0.5554, 0.3539, 0.6009], ["O", 0.7478, 0.5134, 0.7315], ["Ga", 0.8303, 0.386, 0.9361], ["N", 0.6225, 0.0943, 0.5999], ["O", 0.6153, 0.8507, 0.8344], ["O", 0.4027, 0.9107, 0.4314], ["Ga", 0.487, 0.2957, 0.7642], ["O", 0.7305, 0.5193, 0.9568], ["O", 0.8392, 0.0209, 0.6275], ["N", 0.1766, 0.9892, 0.5367], ["O", 0.3674, 0.8693, 0.8838], ["Ga", 0.7595, 0.9826, 0.579], ["O", 0.1236, 0.1308, 0.4302], ["O", 0.0195, 0.7689, 0.5111], ["Ga", 0.6083, 0.51, 0.6169], ["Ga", 0.2057, 0.0145, 0.6796], ["O", 0.6134, 0.493, 0.6721], ["O", 0.7617, 0.6532, 0.8045], ["Ga", 0.939, 0.1908, 0.5557], ["O", 0.5728, 0.105, 0.8838], ["O", 0.8059, 0.0075, 0.8866], ["Ga", 0.1451, 0.1318, 0.9229], ["Ga", 0.823, 0.4687, 0.5558], ["O", 0.4112, 0.4443, 0.7584], ["O", 0.6447, 0.2863, 0.746], ["Ga", 0.4796, 0.7727, 0.8627], ["Ga", 0.4655, 0.0502, 0.704], ["O", 0.3929, 0.8735, 0.9869], ["Ga", 0.0245, 0.9423, 0.5156], ["O", 0.3685, 0.4186, 0.8678]]}, "structure_after_r2scan": {"lattice_angstrom": [[10.88, 0.0, 0.0], [0.0, 10.88, 0.0], [0.0, 0.0, 33.059]], "sites_fractional": [["Si", 0.0266, 0.0284, 0.4136], ["Si", 0.2235, 0.242, 0.414], ["Si", 0.0019, 0.52, 0.4146], ["Si", 0.2899, 0.8079, 0.4235], ["Si", 0.4978, 0.0049, 0.4042], ["Si", 0.7049, 0.2092, 0.4136], ["Si", 0.5392, 0.5004, 0.4154], ["Si", 0.727, 0.723, 0.4096], ["Si", 0.1231, 0.388, 0.3726], ["Si", 0.3643, 0.1343, 0.3701], ["Si", 0.1332, 0.882, 0.3754], ["Si", 0.3508, 0.6493, 0.3745], ["Si", 0.6252, 0.3637, 0.3695], ["Si", 0.8695, 0.1236, 0.3753], ["Si", 0.6255, 0.8711, 0.369], ["Si", 0.8672, 0.6167, 0.3689], ["Si", 0.9969, 0.2535, 0.3322], ["Si", 0.2487, 0.001, 0.3293], ["Si", 0.0024, 0.7508, 0.3321], ["Si", 0.2485, 0.5068, 0.3299], ["Si", 0.4938, 0.25, 0.3285], ["Si", 0.7531, 0.9989, 0.33], ["Si", 0.4967, 0.7464, 0.3301], ["Si", 0.7466, 0.4933, 0.328], ["Si", 0.125, 0.125, 0.288], ["Si", 0.375, 0.375, 0.288], ["Si", 0.125, 0.625, 0.288], ["Si", 0.375, 0.875, 0.288], ["Si", 0.625, 0.125, 0.288], ["Si", 0.875, 0.375, 0.288], ["Si", 0.625, 0.625, 0.288], ["Si", 0.875, 0.875, 0.288], ["Si", 0.0, 0.0, 0.2468], ["Si", 0.25, 0.25, 0.2468], ["Si", 0.0, 0.5, 0.2468], ["Si", 0.25, 0.75, 0.2468], ["Si", 0.5, 0.0, 0.2468], ["Si", 0.75, 0.25, 0.2468], ["Si", 0.5, 0.5, 0.2468], ["Si", 0.75, 0.75, 0.2468], ["Si", 0.125, 0.375, 0.2057], ["Si", 0.375, 0.125, 0.2057], ["Si", 0.125, 0.875, 0.2057], ["Si", 0.375, 0.625, 0.2057], ["Si", 0.625, 0.375, 0.2057], ["Si", 0.875, 0.125, 0.2057], ["Si", 0.625, 0.875, 0.2057], ["Si", 0.875, 0.625, 0.2057], ["Si", 0.0, 0.25, 0.1645], ["Si", 0.25, 0.0, 0.1645], ["Si", 0.0, 0.75, 0.1645], ["Si", 0.25, 0.5, 0.1645], ["Si", 0.5, 0.25, 0.1645], ["Si", 0.75, 0.0, 0.1645], ["Si", 0.5, 0.75, 0.1645], ["Si", 0.75, 0.5, 0.1645], ["Si", 0.125, 0.125, 0.1234], ["Si", 0.375, 0.375, 0.1234], ["Si", 0.125, 0.625, 0.1234], ["Si", 0.375, 0.875, 0.1234], ["Si", 0.625, 0.125, 0.1234], ["Si", 0.875, 0.375, 0.1234], ["Si", 0.625, 0.625, 0.1234], ["Si", 0.875, 0.875, 0.1234], ["Si", 0.0078, 0.9935, 0.0802], ["Si", 0.2548, 0.2436, 0.0812], ["Si", 0.0056, 0.4966, 0.0812], ["Si", 0.2502, 0.7469, 0.0789], ["Si", 0.5028, 0.0016, 0.0832], ["Si", 0.7539, 0.2446, 0.0822], ["Si", 0.4987, 0.5035, 0.0821], ["Si", 0.753, 0.7456, 0.0834], ["Si", 0.1296, 0.3665, 0.0396], ["Si", 0.3867, 0.1234, 0.0387], ["Si", 0.1291, 0.8701, 0.0336], ["Si", 0.3795, 0.6238, 0.0363], ["Si", 0.6268, 0.376, 0.0442], ["Si", 0.8802, 0.1181, 0.0404], ["Si", 0.6303, 0.8756, 0.0451], ["Si", 0.8816, 0.628, 0.041], ["Si", 0.9828, 0.2608, 0.9987], ["Si", 0.2845, 0.9816, 0.9962], ["Si", 0.9759, 0.7588, 0.9927], ["Si", 0.2786, 0.4638, 0.9988], ["Si", 0.5, 0.2709, 0.9991], ["Si", 0.7729, 0.97, 0.0019], ["Si", 0.4948, 0.7797, 0.0008], ["Si", 0.7719, 0.4806, 0.0057], ["N", 0.7921, 0.2542, 0.6769], ["Ga", 0.5351, 0.8001, 0.5681], ["Ga", 0.1744, 0.6901, 0.5122], ["O", 0.0644, 0.2699, 0.5249], ["Ga", 0.7545, 0.2324, 0.78], ["Ga", 0.8058, 0.7403, 0.6188], ["Ga", 0.2277, 0.9339, 0.8528], ["O", 0.1822, 0.4601, 0.7086], ["Ga", 0.0015, 0.2567, 0.7863], ["Ga", 0.0954, 0.7562, 0.617], ["O", 0.9658, 0.5191, 0.5384], ["O", 0.0042, 0.6869, 0.9506], ["O", 0.8054, 0.7034, 0.8957], ["O", 0.6665, 0.1437, 0.8163], ["O", 0.6239, 0.6198, 0.4239], ["O", 0.0523, 0.6521, 0.4335], ["O", 0.5243, 0.6758, 0.7437], ["N", 0.1782, 0.2754, 0.79], ["O", 0.1472, 0.5758, 0.8823], ["Ga", 0.1423, 0.6578, 0.8323], ["O", 0.6038, 0.0519, 0.6838], ["N", 0.2149, 0.7261, 0.5723], ["Ga", 0.9384, 0.031, 0.8602], ["Ga", 0.5015, 0.5131, 0.858], ["O", 0.0051, 0.2815, 0.7286], ["Ga", 0.6633, 0.0068, 0.8513], ["Ga", 0.995, 0.013, 0.6225], ["O", 0.5739, 0.2462, 0.9576], ["N", 0.1921, 0.8134, 0.8145], ["Ga", 0.7075, 0.3803, 0.7013], ["O", 0.8744, 0.0429, 0.5383], ["O", 0.3847, 0.179, 0.7384], ["Ga", 0.9803, 0.6144, 0.9008], ["O", 0.217, 0.4924, 0.9553], ["O", 0.9991, 0.826, 0.744], ["O", 0.9747, 0.6597, 0.8436], ["O", 0.7634, 0.5803, 0.5996], ["O", 0.5084, 0.4356, 0.4599], ["O", 0.4166, 0.9258, 0.582], ["Ga", 0.567, 0.2455, 0.8513], ["O", 0.3979, 0.5411, 0.4074], ["Ga", 0.664, 0.6381, 0.7008], ["O", 0.4351, 0.9171, 0.7276], ["Ga", 0.4362, 0.0839, 0.604], ["O", 0.598, 0.1038, 0.4252], ["O", 0.0931, 0.0088, 0.8842], ["O", 0.9697, 0.4292, 0.4524], ["O", 0.9184, 0.4505, 0.8943], ["O", 0.3306, 0.2064, 0.5775], ["O", 0.3507, 0.0759, 0.6565], ["O", 0.3547, 0.677, 0.6609], ["Ga", 0.4336, 0.7711, 0.702], ["O", 0.2758, 0.3005, 0.4563], ["O", 0.7082, 0.8593, 0.756], ["Ga", 0.3367, 0.436, 0.4795], ["O", 0.1932, 0.5224, 0.4967], ["O", 0.5248, 0.7427, 0.5161], ["Ga", 0.7046, 0.1401, 0.6478], ["Ga", 0.6702, 0.1399, 0.9279], ["O", 0.7973, 0.7713, 0.4499], ["O", 0.2671, 0.0769, 0.8239], ["N", 0.0858, 0.6893, 0.6674], ["O", 0.021, 0.2075, 0.9538], ["O", 0.7663, 0.2664, 0.9009], ["O", 0.872, 0.8668, 0.9851], ["Ga", 0.5309, 0.583, 0.5315], ["Ga", 0.8652, 0.3289, 0.8573], ["O", 0.5944, 0.7827, 0.6772], ["O", 0.6943, 0.8401, 0.5867], ["Ga", 0.2202, 0.6133, 0.6894], ["O", 0.6992, 0.0231, 0.9639], ["O", 0.0404, 0.0819, 0.6726], ["O", 0.2205, 0.5547, 0.7955], ["Ga", 0.1661, 0.8375, 0.7601], ["Ga", 0.8403, 0.5289, 0.7777], ["O", 0.8125, 0.71, 0.6762], ["N", 0.8589, 0.3662, 0.8003], ["O", 0.469, 0.6531, 0.8196], ["Ga", 0.2501, 0.8988, 0.5695], ["O", 0.5634, 0.2376, 0.5204], ["Ga", 0.6342, 0.2577, 0.5682], ["Ga", 0.6154, 0.7488, 0.7877], ["Ga", 0.2175, 0.4191, 0.7609], ["Ga", 0.3807, 0.3736, 0.5796], ["O", 0.2577, 0.7637, 0.4694], ["O", 0.4327, 0.2535, 0.8171], ["O", 0.8014, 0.3109, 0.565], ["O", 0.7432, 0.2811, 0.4548], ["O", 0.2797, 0.7144, 0.7352], ["O", 0.5861, 0.7474, 0.9639], ["Ga", 0.2343, 0.4446, 0.904], ["O", 0.1613, 0.9296, 0.625], ["O", 0.6217, 0.4027, 0.848], ["O", 0.9891, 0.9517, 0.4564], ["Ga", 0.9619, 0.698, 0.706], ["Ga", 0.9112, 0.1521, 0.7045], ["Ga", 0.2724, 0.2519, 0.8407], ["O", 0.2018, 0.2684, 0.8917], ["O", 0.9453, 0.8308, 0.6057], ["Ga", 0.2513, 0.1203, 0.7697], ["Ga", 0.3356, 0.6286, 0.6043], ["N", 0.5032, 0.6372, 0.5887], ["O", 0.8375, 0.9818, 0.7056], ["Ga", 0.8708, 0.9339, 0.7615], ["O", 0.969, 0.5696, 0.7436], ["O", 0.408, 0.458, 0.5302], ["Ga", 0.6317, 0.3492, 0.488], ["N", 0.8724, 0.3696, 0.9881], ["Ga", 0.8362, 0.7537, 0.8427], ["O", 0.5416, 0.6419, 0.8921], ["Ga", 0.0044, 0.4267, 0.6936], ["Ga", 0.6828, 0.9112, 0.7026], ["Ga", 0.1758, 0.1636, 0.5546], ["O", 0.1956, 0.9964, 0.7342], ["O", 0.8829, 0.1185, 0.7656], ["O", 0.0427, 0.1532, 0.5926], ["O", 0.8803, 0.9099, 0.8202], ["O", 0.9624, 0.1913, 0.8418], ["Ga", 0.6743, 0.6623, 0.9284], ["O", 0.388, 0.3657, 0.9876], ["Ga", 0.3737, 0.6136, 0.7739], ["Ga", 0.9603, 0.7718, 0.457], ["O", 0.2857, 0.4705, 0.61], ["Ga", 0.0472, 0.4284, 0.5009], ["O", 0.674, 0.4881, 0.5218], ["O", 0.2437, 0.0505, 0.955], ["O", 0.5468, 0.3736, 0.5985], ["O", 0.729, 0.5174, 0.7349], ["Ga", 0.8234, 0.3859, 0.9356], ["N", 0.6113, 0.1118, 0.5983], ["O", 0.6005, 0.8546, 0.8357], ["O", 0.4016, 0.9124, 0.4291], ["Ga", 0.4727, 0.3032, 0.7652], ["O", 0.7247, 0.5208, 0.9568], ["O", 0.8276, 0.0415, 0.623], ["N", 0.1721, 0.0045, 0.5342], ["O", 0.3535, 0.8716, 0.8829], ["Ga", 0.7451, 0.9991, 0.5762], ["O", 0.1225, 0.1364, 0.4282], ["O", 0.0225, 0.7801, 0.5098], ["Ga", 0.6024, 0.5271, 0.6169], ["Ga", 0.1954, 0.0187, 0.6753], ["O", 0.614, 0.4989, 0.6709], ["O", 0.751, 0.6565, 0.8051], ["Ga", 0.9292, 0.2049, 0.5543], ["O", 0.5607, 0.1087, 0.8845], ["O", 0.7919, 0.0149, 0.8863], ["Ga", 0.1392, 0.1341, 0.9233], ["Ga", 0.8151, 0.4874, 0.5545], ["O", 0.3926, 0.4475, 0.7562], ["O", 0.6295, 0.2887, 0.7458], ["Ga", 0.4694, 0.7751, 0.8648], ["Ga", 0.4478, 0.0632, 0.7033], ["O", 0.3883, 0.8761, 0.9853], ["Ga", 0.0208, 0.9549, 0.5138], ["O", 0.3621, 0.4269, 0.8685]]}, "definitions": "The barrier for holes is the channel's valence edge less the insulator's, and that for electrons is the insulator's conduction edge less the channel's. By our own rule, the glass's valence edge passes over one filled level for every 20 anions, which in oxides usually puts it 0.2 to 0.7 eV under the highest, and with nitrogen can put it further. Its conduction edge passes over up to as many empty levels that are spread over fewer than ten atoms.", "notes_on_the_results": {"why_null": "Most of this design's stacks have no gap, so charge can cross their interfaces and pin the line-up. The mean barriers are left null, as are those of each stack with no gap."}, "run_times": ["r²SCAN and HSE06 on the channel's crystal in our DFT code (8 atoms): 26 s on 16 vCPUs (Intel Xeon).", "melt, quench and vibrations of the glass with PET-MAD, 6 runs (124 atoms): 2,705 to 3,780 s each on 4 vCPUs (AMD EPYC).", "r²SCAN relaxation of the glass in our DFT code, 6 runs (124 atoms): 162 to 2,187 s each on 16 vCPUs (AMD EPYC, Intel Xeon).", "levels of the glass in our DFT code, once with HSE06 and twice with dielectric-dependent PBE0, 6 runs (124 atoms): 413 to 1,172 s each on 16 vCPUs (AMD EPYC, Intel Xeon).", "melt and quench of the insulator on the channel with PET-MAD, 10 runs (244 atoms): 578 to 1,293 s each on 16 vCPUs (AMD EPYC, Intel Xeon).", "r²SCAN relaxation of the stack in our DFT code, 10 runs (244 atoms): 137 to 355 s each on 16 vCPUs (AMD EPYC, Intel Xeon)."]}